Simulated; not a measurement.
{"series": "IrO(EtCp)* (EtCp is ethylcyclopentadienyl, C7H9), on the clean faces of conductors", "what_changes": "the face", "about": "These values are gathered from the members' own records, and the series may have further members that aren't given here. A pair of members is compared in the methods that have both. The methods disagree on it if two put it in opposite orders, each by more than any stated margin, and it's otherwise too close to tell if one is within that margin. Signs are counted likewise. A percentage is null where the mean size is within the margin. Agreement between methods doesn't show that they're right.", "quantities": [{"quantity": "the energy of Ir(solid) + 7 CH4(g) + H2O(g) → IrO(EtCp)* + 10.5 H2(g), in eV", "methods_and_checks": ["Plane-wave PAW DFT. rev-vdW-DF2 made the structures and vibrations, from starts that learned potentials proposed, and r²SCAN+rVV10, optB88-vdW and RPBE are single points on those structures. optB88-vdW is close kin to rev-vdW-DF2, so their agreement shows little, and RPBE has no dispersion, so it binds large fragments too weakly. A star marks what is adsorbed. Each fragment is alone in its cell on a clean face, where a film that grows is crowded and rough. Energies are electronic, with no zero-point energy unless they say so. Against 9 binding energies of H, O and small molecules on Ru, Rh and Ir, derived from measurements, the mean absolute error was 0.33 eV (29% of the mean size) in rev-vdW-DF2, 0.49 (43%) in r²SCAN+rVV10, 0.33 (29%) in optB88-vdW and 0.29 (25%) in RPBE. In rev-vdW-DF2, all of them were too strong. RPBE's error is mostly that of NH₃ and two alkanes, which it binds too weakly or not at all. In rev-vdW-DF2, 7 differences between them of over 0.2 eV (0.61 on average) were 25% off, and 100% had the right sign. So rev-vdW-DF2 missed our pass mark (0.2 eV and 25%, with differences under 50% off and 85% right in sign). Trends between faces are barely tested. No measured case had a halogen, a precursor or a large ligand, or was on Mo or a compound. In all 26 whole reactions that were checked against tabulated enthalpies (of metal halides, carbonyls and RuO₄), all four methods put the way from the gaseous precursor to the film too far uphill, by a mean 1.6 to 1.9 eV a molecule (47% to 57% of the mean size). Their spread doesn't show this error, and how it's shared among the steps is unknown."], "members": [{"member": "Ir(100)", "note": "It has a ring that lies on the slab, and holds its Ir by only one carbon, so it's well on the way to splitting.", "rev-vdW-DF2": 5.47, "r²SCAN+rVV10": 6.12, "optB88-vdW": 5.45, "RPBE": 8.2}, {"member": "Ir(111)", "note": "It has a ring that lies on the slab, and holds its Ir by only one carbon, so it's well on the way to splitting.", "rev-vdW-DF2": 6.52, "r²SCAN+rVV10": 7.18, "optB88-vdW": 6.49, "RPBE": 9.16}, {"member": "Ir(211)", "note": "It has a ring that lies on the slab, and holds its Ir by only one carbon, so it's well on the way to splitting.", "rev-vdW-DF2": 5.28, "r²SCAN+rVV10": 5.78, "optB88-vdW": 5.29, "RPBE": 8.01}], "agreement": {"margin": 0.05, "all methods but RPBE": {"on_each_member's_sign": {"agree": 3, "disagree": 0}, "on_each_pair's_order": {"agree": 3, "disagree": 0}}, "all methods": {"on_each_member's_sign": {"agree": 3, "disagree": 0}, "on_each_pair's_order": {"agree": 3, "disagree": 0}}, "r²SCAN+rVV10 against rev-vdW-DF2": {"on_each_member's_sign": {"agree": 3, "disagree": 0}, "on_each_pair's_order": {"agree": 3, "disagree": 0}, "mean_difference": 0.603, "mean_absolute_difference_as_percent_of_the_mean_size": 10.5, "mean_absolute_difference_in_changes_between_members_as_percent_of_their_mean_size": 12.9}, "optB88-vdW against rev-vdW-DF2": {"on_each_member's_sign": {"agree": 3, "disagree": 0}, "on_each_pair's_order": {"agree": 3, "disagree": 0}, "mean_difference": -0.0133, "mean_absolute_difference_as_percent_of_the_mean_size": 0.3, "mean_absolute_difference_in_changes_between_members_as_percent_of_their_mean_size": 3.2}, "RPBE against rev-vdW-DF2": {"on_each_member's_sign": {"agree": 3, "disagree": 0}, "on_each_pair's_order": {"agree": 3, "disagree": 0}, "mean_difference": 2.7, "mean_absolute_difference_as_percent_of_the_mean_size": 46.9, "mean_absolute_difference_in_changes_between_members_as_percent_of_their_mean_size": 7.3}}}]}